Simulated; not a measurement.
{"formula": "Ra2SrPaO6", "space_group": "C2/m", "property": "relaxed structure and formation energy", "method": {"name": "r²SCAN", "program": "dft", "known_error": "On compounds of Pa to Cm in our tests, with or without rVV10, it missed over 50 measured formation enthalpies by 0.07 to 0.08 eV per atom and 147 volumes by 2.2% on average."}, "notes": ["A learned potential took the relaxation's first steps, and DFT finished it. No distortion of lower symmetry was looked for, except any that an order of spins or orbitals brings, so the crystal may be unstable against one.", "The values with spin–orbit coupling rest on a further run, with no atom moved and the spins started along c. All the others leave it out. With Pa to Cm we haven't tested the coupling's effect on the formation energy against measurement, and it can differ much between functionals and between programs.", "The hull is built from a list of measured and predicted phases of these elements, in the same method. Most of those were relaxed by a learned potential and then loosely by DFT, which in a few left the potential's cell as it was.", "In our tests the cohesive energies of Th to Cm missed by up to 1 eV per atom.", "The states at the Fermi level are averaged over about 0.1 eV.", "A label such as O1 counts that element's sites, in the structure's order.", "The formation energy is relative to bcc Ra, fcc Sr (ferromagnetic in r²SCAN, unlike the real metal; the moments lower that metal by about 8 meV per Sr atom), tetragonal Pa and O₂ molecules.", "Nearly all the compounds of Ra from which the hull is built are copies of like elements' compounds, so a missing competing phase is likelier than usual.", "Few compounds of Pa have been made, so a missing competing phase is likelier than usual.", "Radium and protactinium have no stable isotopes, so this crystal is radioactive.", "Without a U, r²SCAN can turn an insulating oxide or halide with moments into a metal.", "r²SCAN can give a metal moments that are too large, or that the real one lacks, and can choose the wrong order."], "caution": "Some of these results are doubtful; see the notes after them.", "values": {"formation_energy_eV_per_atom": -3.132, "energy_above_hull_meV_per_atom": 8, "cohesive_energy_eV_per_atom": 5.95, "band_gap_eV": 0.0, "states_at_fermi_level_per_eV_per_atom": 0.37, "unenhanced_sommerfeld_coefficient_mJ_per_K2_per_mol_of_atoms": 0.88, "density_g_per_cm3": 7.8, "volume_Å3_per_atom": 18.45, "magnetic_order": "ferromagnetic", "kind_of_order_is_decided_in_this_method": false, "net_moment_μB_per_formula_unit": 1.0, "formation_energy_with_spin_orbit_eV_per_atom": -3.166, "band_gap_with_spin_orbit_eV": 0.0, "states_at_fermi_level_with_spin_orbit_per_eV_per_atom": 0.53, "dimensions_of_bonding": 3, "is_polar": false, "nearest_neighbours_Å": {"Pa–O": 2.15, "Sr–O": 2.45, "Ra–O": 2.79}, "neighbours": {"Ra": "12 O (5 at 2.79 to 2.87 and 7 at 3.22 to 3.67 Å) [distorted RaO₁₂ cuboctahedron]", "Sr": "6 O (4 at 2.45 and 2 at 2.49 Å) [SrO₆ octahedron, angles 87 to 93°]", "Pa": "6 O at 2.15 Å [PaO₆ octahedron, angles 87 to 93°]", "O1": "1 Pa at 2.15 Å, 1 Sr at 2.49 Å and 3 Ra (1 at 2.79 and 2 at 3.22 Å)", "O2": "1 Pa at 2.15 Å, 1 Sr at 2.45 Å and 4 Ra (2 at 2.86 to 2.87 and 2 at 3.55 to 3.57 Å)"}, "shortest_distances_of_other_pairs_Å": {"Ra–Sr": 3.88, "Ra–Pa": 3.88}, "lowest_mixture_of_other_formulas": [{"formula": "Ra2Pa2O7", "space_group": "Imma", "share_of_atoms": 0.55, "formation_energy_eV_per_atom": -3.631, "structure_is_by_analogy": true}, {"formula": "SrO", "space_group": "Fm-3m", "share_of_atoms": 0.2, "formation_energy_eV_per_atom": -2.976, "structure_is_from": "the Materials Project"}, {"formula": "RaO2", "space_group": "I4/mmm", "share_of_atoms": 0.15, "formation_energy_eV_per_atom": -1.966, "structure_is_by_analogy": true}, {"formula": "RaO", "space_group": "Fm-3m", "share_of_atoms": 0.1, "formation_energy_eV_per_atom": -2.527, "structure_is_by_analogy": true}], "energy_above_that_mixture_meV_per_atom": 8}, "structure": {"cell": {"a": 11.101, "b": 6.32, "c": 6.447, "beta": 125.32}, "sites": [["Ra", "4i", 0.2516, 0, 0.762], ["Sr", "2a", 0, 0, 0], ["Pa", "2d", 0, 0.5, 0.5], ["O", "4i", 0.269, 0, 0.3474], ["O", "8j", 0.0491, 0.2668, 0.7814]], "relaxed_in": "r²SCAN", "before_relaxation": {"source": "a guess, made by putting other elements into another crystal's structure, with its cell estimated from like compounds, by learned potentials and a fit to DFT's volumes", "space_group": "P2_1/c", "cell": {"a": 6.41, "b": 6.465, "c": 11.104, "beta": 125.12}, "sites": [["Ra", "4e", 0.2597, 0.0332, 0.749], ["Sr", "2a", 0, 0, 0], ["Pa", "2d", 0.5, 0, 0.5], ["O", "4e", 0.1762, 0.035, 0.2691], ["O", "4e", 0.2788, 0.6973, 0.0469], ["O", "4e", 0.3597, 0.2328, 0.0556]]}}, "notes_on_the_results": {"notes": ["The crystal's relaxation began in space group P2_1/c with 20 atoms in the primitive cell, and ended within 0.03 Å of the higher symmetry of space group C2/m.", "Through its 12 O, Ra shares faces with 6 Ra, 4 Sr and 4 Pa, and corners with 12 Ra. Through its 6 O, Sr shares faces with 8 Ra, and corners with 6 Pa. Through its 6 O, Pa shares faces with 8 Ra, and corners with 6 Sr.", "Another structure of this formula, one built by analogy with a form of Ba₂SrUO₆, in space group P2_1/c, is level with the crystal, and has nearly the same volume.", "The magnetic order is undecided, since the lowest states are too close to rank with confidence.", "Spin–orbit coupling's change in the states at the Fermi level is so large that it may come from a sharp peak in the density of states, and is then unreliable.", "Spin–orbit coupling takes its largest spin moment from 0.15 to 0.10 μB."]}, "run_times": {"relaxation_and_ground_state": ["The learned potential PET-MAD, first guess at the structure, which DFT may not use (20 atoms): 13 s on 4 vCPUs (AMD EPYC).", "r²SCAN single point, 2 runs (20 atoms): 37 s (60 k-points, light settings) and 90 s (24 k-points, spin-polarised) on 4 vCPUs (Intel Xeon).", "r²SCAN single point, 20 runs (spin-polarised): from 16 s (20 atoms, 60 k-points, light settings) to 2.5 min (40 atoms, 36 k-points, light settings) on 16 vCPUs, summing to 22 min.", "r²SCAN relaxation, 9 runs: from 57 s (20 atoms, 96 k-points, 8 steps) to 43 min (40 atoms, 48 k-points, spin-polarised, 18 steps) on 16 vCPUs, summing to 2.2 h.", "r²SCAN single point with band energies, 2 runs (10 atoms, 8×8×8 k-mesh, spin-polarised): 89 s (bands at 10 k-points) and 2.1 min (bands at 320 k-points) on 16 vCPUs (Intel Xeon).", "r²SCAN single point with density of states (10 atoms, 5×5×5 k-mesh, 10×10×10 k-mesh for the density of states, spin-polarised): 19 s on 16 vCPUs (AMD EPYC).", "r²SCAN+SOC single point with density of states (10 atoms, 5×5×5 k-mesh, 10×10×10 k-mesh for the density of states): 1.7 min on 16 vCPUs (AMD EPYC).", "Together these used 43 vCPU-hours."]}}